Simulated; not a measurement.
{"formula": "CaYCuSe3", "space_group": "P2_1/m", "property": "Bader charges", "method": {"name": "r²SCAN, with Bader's analysis of the density", "program": "our DFT code", "known_error": "In our tests on over 100 crystals, our DFT code's and VASP's mean charges of an element differed by 0.01 e in the median, and by about 0.3 e at most, in perchlorates, where our DFT code's match a calculation with all the electrons."}, "notes": ["Sites are numbered by element in the order of the structure's list, and are given only where an element's atoms differ by 0.05 e or more.", "A Bader charge is not an oxidation state: in a salt it's usually smaller, and in an alloy it also counts how the atoms share the space.", "Our own script averages the atoms' charges, and gives any maximum of the density on a bond between two like atoms of a non-metal or metalloid to those atoms.", "The remaining notes are on the crystal's structure and ground state.", "r²SCAN puts Cu's and Ag's filled d levels too high, so such a compound's gap is typically 0.6 to 1.1 eV too narrow, and can close."], "caution": "The crystal's structure or ground state is in some doubt; see the notes after the results.", "values": {"mean_charges_e": {"Ca": 1.52, "Y": 1.95, "Cu": 0.27, "Se": -1.25}, "charges_of_unlike_sites_e": {"Se1": -1.29, "Se2": -1.39, "Se3": -1.06}, "mean_basin_volumes_Å3": {"Ca": 14.3, "Y": 14.9, "Cu": 13.8, "Se": 33.6}}, "structure": {"cell": {"a": 8.258, "b": 3.987, "c": 8.954, "beta": 102.49}, "sites": [["Ca", "2e", 0.1858, 0.25, 0.244], ["Y", "2e", 0.6741, 0.25, 0.1715], ["Cu", "2e", 0.0793, 0.25, 0.58], ["Se", "2e", 0.0904, 0.25, 0.8588], ["Se", "2e", 0.5759, 0.25, 0.8382], ["Se", "2e", 0.7695, 0.25, 0.4923]], "relaxed_in": "r²SCAN", "starting_structure": "a calculated one from the Open Quantum Materials Database"}, "ground_state": {"method": "r²SCAN", "program": "our DFT code", "energy_above_hull_meV_per_atom": 6, "magnetic_order": "none"}, "notes_on_the_results": {"notes": ["The remaining notes are on the crystal's structure and ground state.", "The crystal's relaxation moved far from the starting structure.", "The crystal lies 6 meV per atom above another structure of this formula, one from OQMD in space group Pnma."]}, "run_times": {"this_property": ["Our DFT code, r²SCAN single point with Bader charges (12 atoms, 150 k-points): 45 s on 4 vCPUs (AMD EPYC)."]}}